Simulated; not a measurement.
{"series": "A molecule breaks one of a surface atom's bonds (the etchant: PF₅; the proton's relay: none; the surface: α-quartz SiO₂(0001) with 9.7 geminal silanols per nm²; the site: 1; the atom's end groups at first: F₂; the kind of bond: one to the solid; the earlier steps' gas: HF)", "what_changes": "the number of earlier steps on that atom", "about": "These values are gathered from the members' own records, and the series may have further members that aren't given here. A pair of members is compared in the methods that have both. The methods disagree on it if two put it in opposite orders, each by more than any stated margin, and it's otherwise too close to tell if one is within that margin. Signs are counted likewise. A percentage is null where the mean size is within the margin. Agreement between methods doesn't show that they're right.", "quantities": [{"quantity": "the adsorption energy, in eV", "methods_and_checks": ["Plane-wave PAW DFT on slabs in VASP 6.6.1, with no zero-point terms. A learned potential proposed the structures, r²SCAN+rVV10 converged them, and any other method is a single point on those. Where 17 saddles from the same search were set against experiments, mostly for small molecules on silicon and metals, r²SCAN+rVV10's energy from the gas was off by 0.38 eV on average (70% of their mean size), and too low in 16. Against seven measured activation energies of eliminations from silanes, halodisilanes and germanes in the gas, r²SCAN+rVV10 with zero-point terms was off by 0.18 eV on average (8%), and missed our mark on the changes between like reactions (0.28 eV off, or about 100% of their mean size). On those molecules ωB97M-V (7%) and CCSD(T) (5%) met our marks. The highest step of one atom's removal didn't predict the measured activation energies of eight whole etches of Si and SiO₂, and missed our mark. Three of those, all by halogens or their atoms, had a stage for which no path to a stable product was found, and the other five were off by 0.8 eV on average (about 80%). These checks, and any counts of repeated searches, are from calculations in our DFT code, another code. The quickest 26 of 28 steps that were searched afresh in both codes had the same sort of outcome, though in one a search found only a part of the path. Their r²SCAN+rVV10 barriers and other energies differed by a mean 0.018 eV (under 2%), and by at most 0.05 eV but for two reaction energies (0.13 and 0.28 eV), whose searches probably found different products. The other 2 weren't compared. RPBE has no dispersion term, so can put a state that dispersion binds, as it does a large adsorbed molecule, far too high. The methods' agreement is therefore also counted without it. A value “on a cluster” is a hybrid's on the slab, corrected to the named method on a cluster that is cut from it, and so isn't independent of that hybrid's."], "members": [{"member": "0, (*O)₂SiF₂, bond to *O (a back bond)", "r²SCAN+rVV10": -0.46, "HSE06-D3(BJ)": -0.39, "rev-vdW-DF2": -0.36, "RPBE": 0.09, "ωB97M-V on a cluster": -0.39}, {"member": "1, (*O)SiF₃, bond to *O (a back bond)", "note": "Its own record lists a doubt.", "r²SCAN+rVV10": -0.34, "HSE06-D3(BJ)": -0.19, "rev-vdW-DF2": -0.19, "RPBE": 0.59, "ωB97M-V on a cluster": -0.26}], "agreement": {"margin": 0.03, "all methods but RPBE and ωB97M-V on a cluster": {"on_each_member's_sign": {"agree": 2, "disagree": 0}, "on_each_pair's_order": {"agree": 1, "disagree": 0}}, "all methods": {"on_each_member's_sign": {"agree": 0, "disagree": 2}, "on_each_pair's_order": {"agree": 1, "disagree": 0}}, "HSE06-D3(BJ) against r²SCAN+rVV10": {"on_each_member's_sign": {"agree": 2, "disagree": 0}, "on_each_pair's_order": {"agree": 1, "disagree": 0}, "mean_difference": 0.11, "mean_absolute_difference_as_percent_of_the_mean_size": 27.5, "mean_absolute_difference_in_changes_between_members_as_percent_of_their_mean_size": 66.7}, "rev-vdW-DF2 against r²SCAN+rVV10": {"on_each_member's_sign": {"agree": 2, "disagree": 0}, "on_each_pair's_order": {"agree": 1, "disagree": 0}, "mean_difference": 0.125, "mean_absolute_difference_as_percent_of_the_mean_size": 31.3, "mean_absolute_difference_in_changes_between_members_as_percent_of_their_mean_size": 41.7}, "RPBE against r²SCAN+rVV10": {"on_each_member's_sign": {"agree": 0, "disagree": 2}, "on_each_pair's_order": {"agree": 1, "disagree": 0}, "mean_difference": 0.74, "mean_absolute_difference_as_percent_of_the_mean_size": 185.0, "mean_absolute_difference_in_changes_between_members_as_percent_of_their_mean_size": 316.7}, "ωB97M-V on a cluster against r²SCAN+rVV10": {"on_each_member's_sign": {"agree": 2, "disagree": 0}, "on_each_pair's_order": {"agree": 1, "disagree": 0}, "mean_difference": 0.075, "mean_absolute_difference_as_percent_of_the_mean_size": 18.8, "mean_absolute_difference_in_changes_between_members_as_percent_of_their_mean_size": 8.3}}}, {"quantity": "the reaction energy, in eV", "methods_and_checks": ["Plane-wave PAW DFT on slabs in VASP 6.6.1, with no zero-point terms. A learned potential proposed the structures, r²SCAN+rVV10 converged them, and any other method is a single point on those. Where 17 saddles from the same search were set against experiments, mostly for small molecules on silicon and metals, r²SCAN+rVV10's energy from the gas was off by 0.38 eV on average (70% of their mean size), and too low in 16. Against seven measured activation energies of eliminations from silanes, halodisilanes and germanes in the gas, r²SCAN+rVV10 with zero-point terms was off by 0.18 eV on average (8%), and missed our mark on the changes between like reactions (0.28 eV off, or about 100% of their mean size). On those molecules ωB97M-V (7%) and CCSD(T) (5%) met our marks. The highest step of one atom's removal didn't predict the measured activation energies of eight whole etches of Si and SiO₂, and missed our mark. Three of those, all by halogens or their atoms, had a stage for which no path to a stable product was found, and the other five were off by 0.8 eV on average (about 80%). These checks, and any counts of repeated searches, are from calculations in our DFT code, another code. The quickest 26 of 28 steps that were searched afresh in both codes had the same sort of outcome, though in one a search found only a part of the path. Their r²SCAN+rVV10 barriers and other energies differed by a mean 0.018 eV (under 2%), and by at most 0.05 eV but for two reaction energies (0.13 and 0.28 eV), whose searches probably found different products. The other 2 weren't compared. RPBE has no dispersion term, so can put a state that dispersion binds, as it does a large adsorbed molecule, far too high. The methods' agreement is therefore also counted without it. A value “on a cluster” is a hybrid's on the slab, corrected to the named method on a cluster that is cut from it, and so isn't independent of that hybrid's."], "members": [{"member": "0, (*O)₂SiF₂, bond to *O (a back bond)", "note": "It's to the lowest product found, which is at another bond or site than the path. The path's own is +1.89 eV in r²SCAN+rVV10.", "r²SCAN+rVV10": 1.78, "HSE06-D3(BJ)": 2.13, "rev-vdW-DF2": 2.16, "RPBE": 3.71}, {"member": "1, (*O)SiF₃, bond to *O (a back bond)", "note": "Its own record lists a doubt. It's to the lowest product found.", "r²SCAN+rVV10": 0.16, "HSE06-D3(BJ)": 0.19, "rev-vdW-DF2": 0.15, "RPBE": 0.2}], "agreement": {"margin": 0.03, "all methods but RPBE": {"on_each_member's_sign": {"agree": 2, "disagree": 0}, "on_each_pair's_order": {"agree": 1, "disagree": 0}}, "all methods": {"on_each_member's_sign": {"agree": 2, "disagree": 0}, "on_each_pair's_order": {"agree": 1, "disagree": 0}}, "HSE06-D3(BJ) against r²SCAN+rVV10": {"on_each_member's_sign": {"agree": 2, "disagree": 0}, "on_each_pair's_order": {"agree": 1, "disagree": 0}, "mean_difference": 0.19, "mean_absolute_difference_as_percent_of_the_mean_size": 19.6, "mean_absolute_difference_in_changes_between_members_as_percent_of_their_mean_size": 19.8}, "rev-vdW-DF2 against r²SCAN+rVV10": {"on_each_member's_sign": {"agree": 2, "disagree": 0}, "on_each_pair's_order": {"agree": 1, "disagree": 0}, "mean_difference": 0.185, "mean_absolute_difference_as_percent_of_the_mean_size": 20.1, "mean_absolute_difference_in_changes_between_members_as_percent_of_their_mean_size": 24.1}, "RPBE against r²SCAN+rVV10": {"on_each_member's_sign": {"agree": 2, "disagree": 0}, "on_each_pair's_order": {"agree": 1, "disagree": 0}, "mean_difference": 0.985, "mean_absolute_difference_as_percent_of_the_mean_size": 101.5, "mean_absolute_difference_in_changes_between_members_as_percent_of_their_mean_size": 116.7}}}]}